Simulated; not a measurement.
{"formula": "Ba8Rh2Pt", "space_group": "C2/m", "property": "electric field gradients and quadrupole couplings", "method": {"name": "r²SCAN+rVV10", "program": "dft", "known_error": "These runs use's own PAW data, which differ from the ground state's."}, "notes": ["The gradients are for atoms at rest. Vzz is the tensor's principal value of largest size. A coupling is the size of eQVzz/h, for the isotope's tabulated quadrupole moment Q (Stone, IAEA, INDC(NDS)-0833, 2021). A site's number counts its element's sites in the structure's order.", "Spin–orbit coupling is left out, which can move the gradients at and beside Pt. In our tests it moved some heavy elements' by next to nothing, and Bi's in Bi₂Se₃ by over half.", "We haven't compared a gradient at Pt with measurement, so the known error doesn't cover it."], "caution": "Some of these results are doubtful; see the notes after them.", "structure": {"cell": {"a": 14.749, "b": 9.037, "c": 7.65, "beta": 90.92}, "sites": [["Ba", "4i", 0.1347, 0, 0.3019], ["Ba", "4i", 0.3832, 0, 0.7002], ["Ba", "8j", 0.1343, 0.2339, 0.8351], ["Rh", "4i", 0.2734, 0, 0.9766], ["Pt", "2a", 0, 0, 0]], "relaxed_in": "r²SCAN+rVV10", "starting_structure": "a calculated one from the Alexandria database"}, "values": {"sites": {"Ba1": {"Vzz_1e21_V_per_m2": 4.81, "asymmetry": 0.25, "isotope": "137Ba", "quadrupole_coupling_size_MHz": 27.5, "highest_NQR_line_MHz": 13.9}, "Ba2": {"Vzz_1e21_V_per_m2": 3.87, "asymmetry": 0.17, "isotope": "137Ba", "quadrupole_coupling_size_MHz": 22.1, "highest_NQR_line_MHz": 11.1}, "Ba3": {"Vzz_1e21_V_per_m2": -4.69, "asymmetry": 0.24, "isotope": "137Ba", "quadrupole_coupling_size_MHz": 26.8, "highest_NQR_line_MHz": 13.5}, "Rh": {"Vzz_1e21_V_per_m2": 5.01, "asymmetry": 0.42}, "Pt": {"Vzz_1e21_V_per_m2": 10.8, "asymmetry": 0.96, "Vzz_axis": "towards a neighbouring Ba"}}}, "ground_state": {"method": "r²SCAN+rVV10", "program": "dft", "energy_above_hull_meV_per_atom": 40, "magnetic_order": "none"}, "notes_on_the_results": {"notes": ["By Löwdin's projections in the DFT code, Pt's d orbitals hold 9.17 electrons, and dxy + dx²−y² − (dxz + dyz)/2 − dz² is +0.04, with z along the axis of Vzz. These counts move charge from anions to cations, so they compare only between sites with like neighbours, and to about 0.03 electron. A positive imbalance makes Vzz more positive, but uneven p orbitals, which aren't counted, often outweigh it.", "The gradient at Pt is what is left of large parts that cancel.", "At Ba1, Ba2, Ba3 and Rh, a coarser mesh of k-points may change the gradient by up to a quarter, or by 0.04 × 10²¹ V/m² where it is small.", "Where the asymmetry is near 1, Vzz's sign and axis say little."]}, "run_times": {"this_property": ["r²SCAN+rVV10 single point with electric field gradients (11 atoms, 360 k-points): 97 s on 4 vCPUs (Intel Xeon).", "r²SCAN+rVV10 single point with electric field gradients on a coarser k-mesh as a check (11 atoms, 192 k-points): 2.1 min on 4 vCPUs (Intel Xeon).", "r²SCAN+rVV10 single point (11 atoms, 192 k-points): 31 s on 16 vCPUs (AMD EPYC).", "Together these used 23 vCPU-minutes."]}}